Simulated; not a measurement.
{"property": "XPS core-level shifts at a defect", "host": "diamond", "formula": "C", "space_group": "Fd-3m", "defect": "N on a site of C next to a vacancy of C", "symbol": "N_C–v_C(+1)", "charge": 1, "series": ["Core-level shifts of N in diamond", "Core-level shifts of the host's atoms around a guest on a site of C next to a vacancy of C in diamond"], "method": "Every value is calculated by DFT, and not measured, in the plane-wave PAW program VASP 6.6.1. The cell has 216 sites, on a lattice from r²SCAN in our DFT code, with one mean-value k-point, a cutoff of 410 eV and the PAW files C and N. The start is the lowest state of this charge in an earlier search of many sites, shapes and spins, in r²SCAN and HSE06. Its relaxation is in the meta-GGA r²SCAN, as a closed shell. That state's bonds, charges and core levels are used to choose at most three atoms, within 5.5 Å of the defect. On that structure, r²SCAN, the screened hybrid HSE06 and the GGA PBEsol give each one's binding energy as the difference of two total energies (ΔSCF), without and with a whole core hole. Its electron leaves the cell, the valence electrons relax, and the atoms and the other core electrons are held. The hole has no spin, and there is no spin–orbit coupling. Such an energy holds a constant of the PAW file, so only its shift is given, from a reference in the same supercell. Our own code aligns each cell with the perfect one by its far atoms' core levels, and takes out the potential of a charged defect's images, as Kumagai and Oba's point charges (Phys. Rev. B 89, 195205) in the crystal's calculated static permittivity. The warm-ups start from neutral atoms' density, which in a charged cell draws a harmless warning from VASP's mixer (BRMIX).", "definitions": "A positive shift is to a higher binding energy. It's that between two peaks of one sample, with one Fermi level, in the limit of few defects. A defect that moves the Fermi level also moves all the peaks together, which isn't counted. A charged defect's own potential is counted, with no screening by free carriers or by a nearby defect of the other sign. The initial-state part is from the Kohn–Sham core level in the ground state, and the screening part is the rest, which is negative where the electrons screen the hole better than at the reference. The final state is the one that an SCF with a closed shell reached, and there are no satellites, widths or intensities. Few atoms lie beside a dilute defect, so a shift doesn't show that its peak could be seen. A small v is a vacancy.", "lab_check": "This method missed its lab check, whose mark was a mean miss of 25%. On 36 shifts of a host's atom with one or two known bonds changed, r²SCAN's mean miss was 0.63 eV, or 56% of the measured shifts' mean size (59% in HSE06 and 52% in PBEsol). Of the 34 that were measured at 0.3 eV or more, it gave 33 the right sign and 1 almost no shift, but it gave the smaller shift of Si–H in silicon the wrong sign. All are lines of O, C, Si, Ge or As, so no metal's line was checked, and none was measured at a lone defect in a bulk crystal. They are of the same bond at a surface, at an interface or in a film, where its strain, screening and charge differ. Our shift was too large in 13 of the 14 where our defect was charged (mostly O–H), and too small in 15 of the 22 where it was neutral. On 6 shifts between two forms of a guest, mostly in heavily doped or implanted samples, r²SCAN's mean miss was 2.55 eV (89%), with every sign right. Most of that miss is from two shifts in SiO₂ between forms of opposite charge, which it made about 2.5 times too large.", "known_error": "In our tests in r²SCAN, a cell about twice as large moved 35 shifts at 16 charged defects by a mean 0.02 eV (1.5% of their mean size) and at most 0.08, and 12 shifts at 6 neutral ones by a mean 0.04 eV (6%) and at most 0.15, at a deep defect in silicon. A cutoff of 600 eV with harder PAW files for the light elements moved 20 shifts by a mean 0.01 eV (0.7%). Like atoms' core levels in the perfect cells differ by up to 0.04 eV, and mostly by under 0.01, so a shift of under 0.1 eV means little. Searching 61 defects again, with three times the random moves, found a lower state at 7 of their 183 stable charges (4%).", "notes": ["With one k-point, atoms that should be alike beside a deep defect in silicon can differ in their places and shifts, and the most shifted of them is the one given. This host has shown the same error."], "lines": [{"line": "N 1s", "atom": "N1", "which": "the defect's own N", "neighbours_in_r²SCAN": "3 C at 1.48 Å", "against": "the line of N_C(+1) in the same crystal", "shift_eV": {"r²SCAN": -3.21, "HSE06": -3.31, "PBEsol": -3.19}, "agreement_between_methods": "The three methods agree on the sign. They span 0.12 eV, or 4% of their mean size.", "parts_in_r²SCAN_eV": {"initial_state": -3.82, "screening": 0.61}, "alignment_and_images_included_in_r²SCAN_eV": -0.15, "reference_sites_in_r²SCAN": [{"neighbours": "4 C at 1.56 Å"}]}, {"line": "C 1s", "atom": "C4", "which": "the C whose bonds the defect changes most, or one of several such, which is on or near a site of its own, 1.5 Å from the nearest part of the defect", "neighbours_in_r²SCAN": "1 N at 1.48 Å and 3 C at 1.53 to 1.55 Å", "against": "the line of C in the perfect crystal", "shift_eV": {"r²SCAN": 1.3, "HSE06": 1.34, "PBEsol": 1.28}, "agreement_between_methods": "The three methods agree on the sign. They span 0.06 eV, or 5% of their mean size.", "parts_in_r²SCAN_eV": {"initial_state": 1.28, "screening": 0.02}, "alignment_and_images_included_in_r²SCAN_eV": 0.48, "reference_sites_in_r²SCAN": [{"neighbours": "4 C at 1.54 Å"}]}], "structure_in_r²SCAN": {"shape": "One N lies on a 4-fold site of C, with 3 C at 1.48 Å. A 4-fold site of C is empty, 1.67 Å from the N.", "largest_force_eV_per_Å": 0.03, "triplet_above_the_closed_shell_at_this_structure_and_k_point_eV": 0.55, "nearest_and_most_shifted_atoms": {"columns": "atom, x, y and z (Å from the defect's middle), and initial-state shift (eV; C 1s and N 1s) from its own site in the perfect crystal, or for one of the defect's own atoms from its reference", "rows": ["N1 0.485 -0.484 0.482 -3.82", "C2 1.304 -1.304 -0.434 +1.26", "C3 -0.436 -1.303 1.305 +1.28", "C4 1.303 0.436 1.305 +1.28", "C5 -1.454 1.455 0.434 +1.18", "C6 -1.458 -0.439 -1.450 +1.18", "C7 0.439 1.459 -1.450 +1.18", "C8 2.204 -2.204 0.419 +0.34", "C9 2.203 -0.417 2.205 +0.36", "C10 0.417 -2.203 2.205 +0.36", "C11 1.264 0.479 -2.234 +0.89", "C12 -0.479 -1.264 -2.234 +0.89", "C13 -2.239 0.478 1.266 +0.88", "C14 -0.478 2.239 1.266 +0.88", "C15 -2.239 -1.264 -0.474 +0.89", "C16 1.264 2.240 -0.474 +0.89"]}, "references": {"N_C(+1)": "One N lies on a 4-fold site of C, with 4 C at 1.56 Å."}, "primitive_cell_Å": ["0.0000 1.7799 -1.7799", "-1.7799 -1.7799 0.0000", "0.0000 1.7799 1.7799"], "supercell_matrix": [[-3, 0, 3], [-3, 0, -3], [-3, -6, -3]], "nearest_image_Å": 10.7}, "run_times": ["r²SCAN relaxation in VASP, with core levels and a triplet's single point, 2 runs (215 to 216 atoms): 276 to 455 s each on 16 vCPUs (AMD EPYC).", "r²SCAN relaxation of the perfect cell in VASP, with core levels and Bader charges (216 atoms): 156 s on 16 vCPUs (AMD EPYC).", "r²SCAN single point in VASP, and its Bader charges in critic2 (216 atoms): 141 s on 16 vCPUs (AMD EPYC).", "r²SCAN single points without a core hole and with each, in VASP, from a semilocal warm-up, 3 runs (215 to 216 atoms): 201 to 287 s each on 16 vCPUs (AMD EPYC).", "HSE06 single point without a core hole, in VASP, from a semilocal warm-up, 3 runs (215 to 216 atoms): 355 to 394 s each on 16 vCPUs (AMD EPYC).", "HSE06 single point with a core hole, in VASP, from a semilocal warm-up, 4 runs (215 to 216 atoms): 316 to 383 s each on 16 vCPUs (AMD EPYC).", "PBEsol single points without a core hole and with each, in VASP, from a semilocal warm-up, 3 runs (215 to 216 atoms): 156 to 228 s each on 16 vCPUs (AMD EPYC).", "PBEsol single point without a core hole, in VASP, from a semilocal warm-up (216 atoms): 80 s on 16 vCPUs (AMD EPYC)."]}